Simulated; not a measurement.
{"formula": "Tl4USe5", "space_group": "I4/m", "property": "band gap", "method": {"name": "HSE06, without phonons or spin–orbit coupling, but for the values that name the coupling", "program": "dft", "known_error": "In our three tests on gaps that end in an empty f level, HSE06 without spin–orbit coupling lay 0 to 1.1 eV above the measured optical gap."}, "notes": ["HSE06's band edges were sought on its k-mesh, at points where the ground state's bands lie at or near their edges, and where its own levels pointed to a narrower gap. So a place that symmetry doesn't fix is usually taken from those bands, and is only rough.", "The change that spin–orbit coupling makes to the gap is from HSE06 made self-consistent with it.", "Coordinates of k are in the reciprocal axes of the conventional cell."], "values": {"band_gap_eV": 1.52, "gap_type": "indirect, but nearly direct", "valence_top_at": "near k = (0.04, 0.04, 0.53)", "conduction_bottom_at": "zone-boundary point k = (0.5, 0, 0.5)", "least_direct_gap_eV": 1.53, "least_direct_gap_at": "zone-boundary point k = (0.5, 0, 0.5)", "band_gap_with_spin_orbit_eV": 1.13, "gap_type_with_spin_orbit": "direct, or nearly so", "least_direct_gap_with_spin_orbit_eV": 1.13}, "structure": {"cell": {"a": 9.928, "c": 5.963}, "sites": [["Tl", "8h", 0.1801, 0.4208, 0], ["U", "2a", 0, 0, 0], ["Se", "2b", 0, 0, 0.5], ["Se", "8h", 0.1121, 0.7596, 0]], "relaxed_in": "r²SCAN+rVV10", "starting_structure": "a calculated one from the Open Quantum Materials Database"}, "ground_state": {"method": "r²SCAN+rVV10", "program": "dft", "energy_above_hull_meV_per_atom": 53, "band_gap_eV": 0.76, "band_gap_with_spin_orbit_eV": 0.56, "magnetic_order": "none"}, "notes_on_the_results": {"notes": ["At their nearest, the two edges' k-points lie 0.29 Å⁻¹ apart.", "The coupling changes the ground state's gap by at most a third, and on average narrows its direct gaps by under a third of the least one, so the bands are taken not to be inverted by it.", "The remaining notes are on the crystal's structure and ground state.", "The crystal's relaxation began in space group I4 with 10 atoms in the primitive cell, and ended within 0.03 Å of the higher symmetry of space group I4/m."]}, "run_times": {"this_property": ["HSE06 single point with band energies, 3 runs (10 atoms): from 86 s (24 k-points, bands at 3 k-points) to 7.3 min (81 k-points, bands at 6 k-points) on 16 vCPUs (Intel Xeon), summing to 12 min.", "HSE06+SOC single point with band energies (10 atoms, 45 k-points, bands at 4 k-points): 9.5 min on 32 vCPUs (Intel Xeon).", "Together these used 8.3 vCPU-hours."]}}